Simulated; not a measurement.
{"property": "core-level binding energies and their shifts (XPS)", "surface": "bare α-Al₂O₃(0001)", "species": "pyridine (pyridine), adsorbed whole. Its N is bonded to 1 Al of the surface.", "structure_from": "r²SCAN+rVV10 in our DFT code relaxed it, after a search with a learned potential. It's the lowest structure found in which the adsorbate stays whole, and its reactions, which may lead lower, weren't searched for. In that functional it lies at -2.03 eV from the clean slab and the free adsorbate.", "series": ["Core levels after adsorption of aromatic rings on bare α-Al₂O₃(0001), changing the ring", "Core levels after adsorption of pyridine on bare oxides, changing the oxide", "Core levels after adsorption of pyridine on bare Al₂O₃, changing its form and face", "Core levels after adsorption of pyridine on α-Al₂O₃(0001), changing how the surface is ended"], "slab": "The slab was cut from the bulk crystal, with 4 Al–O₃–Al layers, of which the lowest is held. Its back is bare and relaxed. Here its cell has 56 Al, 84 O, 5 C, N and 5 H in all, on 1.37 nm², which makes 0.73 of the added species per nm².", "definition": "A binding energy is the energy that takes one electron out of that atom's core shell, with the other electrons relaxed and the nuclei held, as in the main line of an X-ray photoelectron spectrum (XPS). It counts from the clean face's vacuum level, with the substrate's own lines held where they are on the clean face, as spectra are aligned in practice. A measured spectrum counts from the sample's Fermi level, and so lies several eV lower, so it's the distances between the lines here, the substrate's included, that compare with one. A shift is this line less the other, so that a positive one is a higher binding energy. Its initial-state part is the change in the depth of the shell's Kohn–Sham level without a hole, and its final-state part is the rest, which is negative where the hole is better screened. Satellites, multiplets and vibrations are left out.", "method": "Plane-wave PAW DFT in VASP 6.6.1, in r²SCAN, HSE06 and PBEsol, all on that one structure, with a cutoff of 450 eV, real-space projectors, Gaussian smearing of 0.05 eV, the Γ point, and the Coulomb kernel cut off across the vacuum. The PAW files are Al_GW, O, C, N_GW and H. Each energy is the difference of two self-consistent total energies, with and without the hole (ΔSCF). The hole is spherical and has no spin, and the rest of the core is frozen. The runs have no spin. The electron leaves the slab. Our own classical correction turns the thin slab, with a hole in every cell, into a thick solid with one hole. It treats the hole as a charge in a layered dielectric (after Komsa and Pasquarello, Phys. Rev. Lett. 110, 095505, 2013), whose permittivity is the slab's own answer to a field in r²SCAN. With a hole the bands' fillings are held, with few or no empty bands, so VASP's warnings of too few bands and of their order are expected. The energy is minimised until a step gains under 3 meV, or for at most 16 steps (twice, if those still gain over 30), in PBEsol from the ground state's orbitals, and then in each other functional from the last one's. That aims at the state which grows out of the ground state, though where the hole pulls an empty level down, electrons can drift into it. Charges are Bader's, from critic2, and count the hole's own. They're only a rough guide to a shift, since a hole makes its atom's basin swell, and the border between two atoms of one element moves easily. So a species' gain of Bader electrons overstates what the hole draws from the slab, most of all where its atom is bonded to the surface. A bond here is a distance within about 0.4 Å of the sum of two covalent radii.", "scale": "The calculation gives only differences, so each functional is made to match one measured line of each element, which no shift depends on: N 1s at 405.52 eV in NH3 gas (as given by Jana and Herbert, 2023); C 1s at 290.84 eV in CH4 gas (as given by Wang and Chong, 2025); Al 2p3/2 at 72.7 eV from the Fermi level in aluminium (as given by Preobrajenski et al., 2021), with HSE06 made to match r²SCAN on AlCl3 gas instead; O 1s at 539.9 eV in H2O gas (as given by Ozaki et al., 2016). ", "known_errors": "Our lab check was on OH, water and small molecules on oxides, half of them on TiO₂. r²SCAN missed 14 measured shifts between two lines of one element in one sample by 0.30 eV on average, or 11% of their mean size (HSE06 by 0.31 eV and PBEsol by 0.29 eV), and by 1.1 at most, and had the right sign in 14 of the 14 of 0.2 eV or more. It missed 4 distances between lines of unlike elements by 0.34 eV on average, or 0.16% (HSE06 by 0.26 eV and PBEsol by 0.53 eV), and by 0.5 at most. That met our own marks. The scale of Al is set in a metallic crystal, and carries over to other materials less well. On such scales r²SCAN's binding energies of gases were off from measurements by -0.1 to +0.1 eV for Sn, -1.2 to -0.3 eV for Ti, -1.1 to -0.3 eV for Cr, +0.3 to +0.4 eV for Fe and +0.2 to +0.9 eV for Co (at most 0.3%), and no other element was tested. A distance between such a line and another element's has that error too, and shifts between like compounds should be surer. On the molecules by which we chose the PAW files, r²SCAN's shifts differed on average from those of all-electron PySCF, whose whole core relaxes, by 0.04 eV for N (1%; 8 molecules; 0.02 eV in the final-state part alone), 0.05 eV for C (1%; 10 molecules; 0.03 eV in the final-state part alone), 0.15 eV for Al (6%; 6 molecules; 0.09 eV in the final-state part alone) and 0.03 eV for O (2%; 8 molecules; 0.05 eV in the final-state part alone). In tests on a few insulators and semiconductors, a line moved by 0.03 eV on average and 0.16 at most with the holes twice as far apart, at the same coverage (21 holes, in PBEsol); by 0.03 eV on average and 0.10 at most with a thicker slab (9 holes, in PBEsol); by 0.01 eV on average and 0.08 at most with a finer k-mesh (15 holes, in PBEsol); by 0.03 eV on average and 0.13 at most with a cutoff of 600 eV and exact projectors (9 holes, in r²SCAN). Between our thin slabs of one compound, the distance of the substrate's own lines from each other varies by up to about 0.4 eV (0.7 in SrTiO₃). No shift of a surface species from a free molecule was checked against measurements, and such a one also has the error of the face's vacuum level. The lines are for this coverage, and include the field of the species in the other cells. In three PBEsol tests outside metals, a quarter of the coverage moved a line by 0.14 to 0.37 eV, or 14 to 27% of the species' change to the vacuum level. A line also depends on its structure: bonds 0.02 Å shorter moved one molecule's Hf 4f by 0.22 eV.", "substrate": {"about": "Its own lines are of a hole on one atom near the clean slab's middle, which is only 3 Å under its outermost atoms, moved by their initial-state shifts to the mean of that element's atoms there.", "binding_energy_eV": {"Al 2p3/2": {"r²SCAN": 78.69, "HSE06": 78.57, "PBEsol": 78.47}, "O 1s": {"r²SCAN": 535.34, "HSE06": 535.24, "PBEsol": 535.46}}, "electronic_permittivity_in_the_slab's_middle_in_r²SCAN": 3.2, "change_of_the_vacuum_level_from_the_clean_face's_in_r²SCAN_eV": -1.19}, "lines": [{"line": "N 1s", "atom": "N1", "which_is": "N in pyridine, bonded to 2 C, and to Al of the surface", "atoms_like_it_with_itself": 1, "bond_lengths_ang": {"surface Al": [1.95]}, "height_over_the_clean_face's_outermost_heavy_atom_ang": 2.2, "rerun": "So r²SCAN and HSE06 were run again from r²SCAN's own ground state, which stops sooner, with less of that transfer, and those are the values here. Where a transfer is real, the first value may be the better one. PBEsol's correction for the images takes the new dipole too. At first r²SCAN gave 405.73 eV.", "doubt": "Its energy was slow to settle, probably as electrons drifted into a level that the hole pulls down. So every functional's value may include some or all of that transfer, and a measured line may be split, or lie higher. ", "binding_energy_eV": {"r²SCAN": 405.99, "HSE06": 406.04}, "shifts": [{"from": "free pyridine's N bonded to 2 C", "eV": {"r²SCAN": 1.41, "HSE06": 1.43}, "initial-state_part_in_r²SCAN_eV": 2.36, "final-state_part_in_r²SCAN_eV": -0.95}], "in_r²SCAN": {"bader_charge_without_and_with_the_hole_e": [-1.47, -1.27], "species'_gain_of_bader_electrons_with_the_hole": 0.1, "correction_for_the_hole's_images_already_included_eV": 2.69}}, {"line": "C 1s", "atom": "C2", "which_is": "C in pyridine, bonded to H, N and C", "atoms_like_it_with_itself": 2, "bond_lengths_ang": {"H": [1.09], "C": [1.38]}, "height_over_the_clean_face's_outermost_heavy_atom_ang": 2.8, "rerun": "So r²SCAN and HSE06 were run again from r²SCAN's own ground state, which stops sooner, with less of that transfer, and those are the values here. Where a transfer is real, the first value may be the better one. PBEsol's correction for the images takes the new dipole too. At first r²SCAN gave 291.72 eV.", "doubt": "Its energy was slow to settle, probably as electrons drifted into a level that the hole pulls down. So every functional's value may include some or all of that transfer, and a measured line may be split, or lie higher. ", "binding_energy_eV": {"r²SCAN": 291.91, "HSE06": 292.05}, "shifts": [{"from": "free pyridine's C bonded to H, N and C", "eV": {"r²SCAN": 0.57, "HSE06": 0.65}, "initial-state_part_in_r²SCAN_eV": 1.63, "final-state_part_in_r²SCAN_eV": -1.06}], "in_r²SCAN": {"bader_charge_without_and_with_the_hole_e": [0.5, -0.69], "species'_gain_of_bader_electrons_with_the_hole": 0.22, "range_of_the_like_atoms'_initial-state_shifts_from_this_one_eV": [0.0, 0.09], "correction_for_the_hole's_images_already_included_eV": 2.64}}, {"line": "C 1s", "atom": "C3", "which_is": "C in pyridine, bonded to H and 2 C", "atoms_like_it_with_itself": 3, "bond_lengths_ang": {"H": [1.08], "C": [1.38, 1.39]}, "height_over_the_clean_face's_outermost_heavy_atom_ang": 4.4, "rerun": "So r²SCAN and HSE06 were run again from r²SCAN's own ground state, which stops sooner, with less of that transfer, and those are the values here. Where a transfer is real, the first value may be the better one. PBEsol's correction for the images takes the new dipole too. At first r²SCAN gave 291.21 eV.", "doubt": "Its energy was slow to settle, probably as electrons drifted into a level that the hole pulls down. So every functional's value may include some or all of that transfer, and a measured line may be split, or lie higher. ", "binding_energy_eV": {"r²SCAN": 291.35, "HSE06": 291.44}, "shifts": [{"from": "free pyridine's C bonded to H and 2 C (the one at 290.70 eV in r²SCAN, 1.39 and 1.39 Å from its heavy neighbours)", "eV": {"r²SCAN": 0.65, "HSE06": 0.7}, "initial-state_part_in_r²SCAN_eV": 1.51, "final-state_part_in_r²SCAN_eV": -0.86}], "in_r²SCAN": {"bader_charge_without_and_with_the_hole_e": [0.04, -1.23], "species'_gain_of_bader_electrons_with_the_hole": 0.18, "range_of_the_like_atoms'_initial-state_shifts_from_this_one_eV": [-0.03, 0.33], "correction_for_the_hole's_images_already_included_eV": 2.73}}, {"line": "Al 2p3/2", "atom": "Al4", "which_is": "surface Al bonded to 3 O, and to N of the species", "atoms_like_it_with_itself": 1, "bond_lengths_ang": {"O": [1.72, 1.72, 1.72], "species N": [1.95]}, "height_over_the_clean_face's_outermost_heavy_atom_ang": 0.3, "binding_energy_eV": {"r²SCAN": 78.16, "HSE06": 78.1, "PBEsol": 78.08}, "shifts": [{"from": "the substrate's own line", "eV": {"r²SCAN": -0.53, "PBEsol": -0.39}, "initial-state_part_in_r²SCAN_eV": -0.82, "final-state_part_in_r²SCAN_eV": 0.29}], "in_r²SCAN": {"bader_charge_without_and_with_the_hole_e": [2.47, 2.95], "correction_for_the_hole's_images_already_included_eV": 2.35}}], "agreement_of_the_functionals": {"shifts_whose_sign_they_agree_on": 4, "shifts_whose_sign_they_disagree_on": 0, "their_mean_span": "0.14 eV, or 17% of the shifts' mean size"}, "clean_face's_top_atoms'_binding_energies_in_r²SCAN_eV": ["Al bonded to 3 O, 0.0 Å deep: 79.04", "Al bonded to 6 O, 1.0 Å deep: 78.19", "Al bonded to 6 O, 1.3 Å deep: 78.65"], "structure": {"about": "In Å, with z along the outward normal. The atoms with lines are numbered, and the rest of the species and the slab's nearest atoms follow.", "cell_ang": [[12.576, 0.0, 0.0], [-6.288, 10.891, 0.0], [0.0, 0.0, 23.0]], "atoms": ["N1 0.00 0.00 0.00", "C2 0.50 1.11 0.57", "C3 -0.34 -0.97 2.14", "Al4 -0.03 -0.10 -1.95", "C 0.18 0.17 2.74", "C 0.60 1.22 1.94", "C -0.41 -1.02 0.76", "H 0.25 0.23 3.82", "H 1.01 2.13 2.38", "H 0.80 1.89 -0.12", "H -0.80 -1.88 0.22", "H -0.68 -1.82 2.73", "O 1.51 -0.68 -2.43", "O -0.29 1.54 -2.42", "O -1.31 -1.15 -2.41", "O 2.26 1.94 -2.37", "Al -1.81 1.96 -3.26", "Al -0.92 -2.67 -3.26", "Al 2.64 0.42 -3.26", "O 0.65 3.97 -2.38", "O -1.55 0.53 -4.56", "O 0.18 -1.74 -4.56", "O -2.94 0.87 -2.38", "O 1.28 0.91 -4.56", "O 0.59 -3.10 -2.38", "Al -2.70 -0.61 -3.53", "Al 1.75 -2.15 -3.53", "Al 0.86 2.47 -3.54", "Al -0.03 -0.10 -5.41", "O -2.04 -3.79 -2.39"]}, "run_times": ["the ground state of a slab in VASP, in PBEsol and then r²SCAN and then HSE06, with its answer to a field (151 atoms): 2,063 s on 16 vCPUs (AMD EPYC).", "a core hole of a slab in VASP, in PBEsol and then r²SCAN and then HSE06, 4 runs (151 atoms): 1,104 to 1,725 s each on 16 vCPUs (AMD EPYC, Intel Xeon).", "a core hole of a slab in VASP, in r²SCAN and then HSE06, 3 runs (151 atoms): 904 to 1,594 s each on 16 vCPUs (AMD EPYC, Intel Xeon)."]}